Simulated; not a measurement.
{"formula": "K2UTeO7", "space_group": "P2_1/c", "property": "elastic stiffness", "method": {"name": "r²SCAN, from the stresses under strains of about 1% with the atoms relaxed, at 0 K", "program": "dft", "known_error": "In our tests of r²SCAN on semiconductors and insulators without moments, the bulk modulus was typically 6% from the measured one (167 crystals), and the shear modulus 4%, mostly too high (57)."}, "notes": ["The constants are the independent ones, in Voigt's notation, with x along a and y in the plane of a and b.", "The first three moduli are a polycrystal's, as Hill's means of Reuss's and Voigt's bounds, and they give the sound speeds and the Debye temperature. The hydrostatic bulk modulus is a single crystal's, in the limit of zero pressure. The minimum conductivity is Cahill's estimate of what vibrations alone would carry in the same solid fully disordered, at high temperature, and isn't the crystal's.", "An elastically stable crystal can still have unstable vibrations.", "The values leave out spin–orbit coupling.", "The remaining notes are on the crystal's structure and ground state.", "The measured crystal that matches it was made under high pressure, and may be only metastable at normal pressure.", "Where empty 5f levels set the gap, that in r²SCAN can be far narrower than a hybrid functional's, and we haven't tested it against measurement.", "With spin–orbit coupling a gap in r²SCAN is usually too narrow, so it needn't be nearer the real one than the gap without."], "caution": "Some of these results are doubtful; see the notes after them.", "values": {"bulk_modulus_GPa": 52.4, "shear_modulus_GPa": 21.6, "young_modulus_GPa": 56.9, "poisson_ratio": 0.32, "elastically_stable": true, "elastic_constants_GPa": {"C11": 91.8, "C12": 53.7, "C13": 40.3, "C22": 97.5, "C23": 54.1, "C33": 113, "C44": 37.4, "C55": 13.6, "C66": 45.4, "C15": 4.0, "C25": 22.3, "C35": 25.0, "C46": 4.1}, "density_g_per_cm3": 5.33, "hydrostatic_bulk_modulus_GPa": 38.3, "bulk_modulus_bounds_GPa": [38.3, 66.5], "shear_modulus_bounds_GPa": [13.5, 29.6], "universal_anisotropy_index": 6.7, "bulk_over_shear_modulus": 2.43, "young_moduli_along_x_y_z_GPa": [46.1, 36.1, 54.9], "linear_compressibilities_along_x_y_z_per_TPa": [-1.11, 14.6, 12.6], "longitudinal_sound_speed_km_per_s": 3.9, "transverse_sound_speed_km_per_s": 2.01, "mean_sound_speed_km_per_s": 2.25, "debye_temperature_K": 267, "minimum_lattice_thermal_conductivity_W_per_m_K": 0.7}, "structure": {"cell": {"a": 7.936, "b": 10.218, "c": 11.135, "beta": 129.89}, "sites": [["K", "4e", 0.2269, 0.1727, 0.4863], ["K", "4e", 0.2582, 0.0213, 0.2179], ["U", "4e", 0.2273, 0.7272, 0.9938], ["Te", "4e", 0.3176, 0.014, 0.8222], ["O", "4e", 0.0551, 0.6812, 0.5228], ["O", "4e", 0.0685, 0.124, 0.7062], ["O", "4e", 0.1475, 0.618, 0.3223], ["O", "4e", 0.2836, 0.5656, 0.1538], ["O", "4e", 0.4022, 0.632, 0.9704], ["O", "4e", 0.4078, 0.0858, 0.0226], ["O", "4e", 0.4896, 0.148, 0.8225]], "relaxed_in": "r²SCAN", "starting_structure": "a measured one from the Crystallography Open Database"}, "ground_state": {"method": "r²SCAN", "program": "dft", "energy_above_hull_meV_per_atom": 0, "magnetic_order": "none"}, "notes_on_the_results": {"notes": ["The crystal is so anisotropic that its polycrystal's moduli are only a rough guide.", "The remaining notes are on the crystal's structure and ground state.", "The ground state's band edges weren't searched for again with spin–orbit coupling, so its gap with that may be too wide."]}, "run_times": {"this_property": ["r²SCAN relaxation in a fixed cell for the elastic constants, 9 runs (44 atoms, 36 k-points): from 28 s (5 steps) to 98 s (6 steps) on 16 vCPUs, summing to 9.5 min."]}}